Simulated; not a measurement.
{"formula": "MnVO4", "space_group": "Imma", "property": "relaxed structure and formation energy", "method": {"name": "r²SCAN+U (U = 1.7 eV on Mn and 1 eV on V)", "program": "dft", "known_error": "On oxides and halides with a U in our tests, it missed measured formation enthalpies by 0.03 eV per atom and volumes by 1% on average. Its competing phases and elements may have used any of our builds. Put on one zero, their energies agreed within 0.13 meV per atom in nine of ten, but about one magnetic run in fifty ended in another state."}, "notes": ["A learned potential took the relaxation's first steps, and DFT finished it. No distortion of lower symmetry was looked for, except any that an order of spins or orbitals brings, so the crystal may be unstable against one.", "The hull is built from a list of measured and predicted phases of these elements, in the same method. Most of those were relaxed by a learned potential and then loosely by DFT, which in a few left the potential's cell as it was.", "The energies of the metals with a U, and of O₂, F₂ and Cl₂, each have a shift that is fitted to measured formation enthalpies.", "A label such as O1 counts that element's sites, in the structure's order.", "The formation energy is relative to Mn's fitted energy, V's fitted energy and O₂'s fitted energy.", "The relaxed crystal is itself among the listed phases, one from the Materials Project.", "Its gap is called direct or indirect in the zone of the magnetic cell, which is twice as large as the crystal's primitive cell and folds its bands.", "In our tests on oxides, the gap in r²SCAN with a U missed measured ones by 0.5 eV on average, and was about as often too wide as too narrow.", "r²SCAN+U can choose the wrong magnetic order, or give one to a crystal that really has none."], "caution": "Some of these results are doubtful; see the notes after them.", "structure": {"cell": {"a": 5.784, "b": 6.201, "c": 7.059}, "sites": [["Mn", "4c", 0.25, 0.25, 0.25], ["V", "4e", 0, 0.25, 0.7086], ["O", "8h", 0, 0.0487, 0.2395], ["O", "8i", 0.2338, 0.25, 0.5681]], "relaxed_in": "r²SCAN+U (U = 1.7 eV on Mn and 1 eV on V)", "before_relaxation": {"source": "a calculated one from the Materials Project", "space_group": "Imma", "cell": {"a": 5.87, "b": 6.31, "c": 7.186}, "sites": [["Mn", "4c", 0.25, 0.25, 0.25], ["V", "4e", 0, 0.25, 0.713], ["O", "8h", 0, 0.0495, 0.2391], ["O", "8i", 0.2354, 0.25, 0.5704]]}}, "values": {"formation_energy_eV_per_atom": -2.203, "energy_above_hull_meV_per_atom": 5, "band_gap_eV": 1.58, "gap_is_direct": false, "least_direct_gap_eV": 1.76, "density_g_per_cm3": 4.46, "volume_Å3_per_atom": 10.55, "magnetic_order": "antiferromagnetic", "kind_of_order_is_decided_in_this_method": true, "net_moment_μB_per_formula_unit": 0.0, "dimensions_of_bonding": 3, "is_polar": false, "nearest_neighbours_Å": {"V–O": 1.68, "Mn–O": 1.91}, "neighbours": {"Mn": "6 O (4 at 1.91 and 2 at 2.25 Å) [MnO₆ octahedron, uneven bonds, angles 82 to 98°]", "V": "6 O (2 at 1.68, 2 at 1.89 and 2 at 2.20 Å, the nearest two 107° apart) [VO₆ octahedron, uneven bonds, angles 82 to 107°]", "O1": "1 V at 1.89 Å and 2 Mn at 1.91 Å", "O2": "2 V at 1.68 and 2.20 Å and 1 Mn at 2.25 Å"}, "shortest_distances_of_other_pairs_Å": {"Mn–Mn": 2.89, "V–V": 2.95, "Mn–V": 3.43}, "lowest_mixture_of_other_formulas": [{"formula": "MnV2O6", "space_group": "C2/m", "share_of_atoms": 0.75, "formation_energy_eV_per_atom": -2.333, "structure_is_from": "the Materials Project"}, {"formula": "MnO2", "space_group": "P4_2/mnm", "share_of_atoms": 0.25, "formation_energy_eV_per_atom": -1.836, "structure_is_from": "the Materials Project"}], "energy_above_that_mixture_meV_per_atom": 5}, "notes_on_the_results": {"notes": ["Through its 6 O, Mn shares edges with 2 Mn, and corners with 8 V. Through its 6 O, V shares edges with 2 V, and corners with 8 Mn.", "Another structure of this formula, one from the Materials Project in space group Cmcm, lies 14 meV per atom above the crystal.", "Occupations of the d shells' natural orbitals, out of 1 for each spin, with U = 1.7 eV on Mn and 1 eV on V: Mn, majority 0.99 × 3, 0.96, 0.45 and minority 0.26, 0.13, 0.08, 0.07 × 2; V, 0.38, 0.36, 0.29, 0.28 × 2 in both spins.", "The electrons with a U may settle in several states, and this is the lowest that a search found in this cell."]}, "run_times": {"relaxation_and_ground_state": ["r²SCAN+U single point, 15 runs (spin-polarised): from 6 s (12 atoms, 4×4×4 k-mesh, light settings) to 39 s (24 atoms, 144 k-points) on 4 vCPUs, summing to 4.8 min.", "r²SCAN+U single point, 2 runs (24 atoms, 24 k-points, spin-polarised, light settings): 5 s each on 16 vCPUs (AMD EPYC).", "r²SCAN+U search for the lowest filling of the orbitals (12 atoms, 3×3×3 k-mesh, spin-polarised, light settings): 44 s on 4 vCPUs (AMD EPYC 7R43).", "r²SCAN+U search for the lowest filling of the orbitals (24 atoms, 15 k-points, spin-polarised, light settings): 10 s on 16 vCPUs (AMD EPYC).", "r²SCAN+U relaxation (12 atoms, 4×4×4 k-mesh, spin-polarised, 7 steps): 11 s on 4 vCPUs (AMD EPYC 9R45).", "r²SCAN+U relaxation (24 atoms, 32 k-points, spin-polarised, 6 steps): 9 s on 16 vCPUs (AMD EPYC).", "r²SCAN+U single point with band energies (24 atoms, 144 k-points, bands at 88 k-points, spin-polarised): 4 s on one H100 GPU.", "r²SCAN+U single point with band energies, 3 runs (24 atoms, 144 k-points, spin-polarised): from 13 s (bands at 15 k-points) to 17 s (bands at 29 k-points) on 16 vCPUs (AMD EPYC), summing to 44 s.", "Together these used 42 vCPU-minutes and 4 s of an H100."]}}